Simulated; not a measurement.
{"material": "amorphous Ta₀.₇Mg₀.₃O₂.₀₅ on monolayer WSe₂", "family": "amorphous insulators on monolayer channels", "design": {"channel": "WSe2", "host": "Ta", "guest": "Mg", "share": 0.3, "nitrogen": 0}, "what": "one periodic stack of amorphous Ta₀.₇Mg₀.₃O₂.₀₅ and monolayer WSe₂, with two interfaces", "formula": "Mg12Ta28W12H8O86Se24", "method": "A stack is periodic, with one perfect trigonal prismatic sheet of 12 formula units between the two faces of a film of the insulator. The film was melted and quenched alone by the learned potential PET-MAD, with every mass set to 25 u, and four hydrogens on each face, which extra anions balance (two H₂O in an oxide). Restraints kept it within 21 Å, the anions apart, and each hydrogen on an anion near its face. That potential, with D3's dispersion, laid the sheet on the film and set the stack's height. Then r²SCAN+rVV10 relaxed its atoms for up to about eight steps at Γ, and r²SCAN at one other k-point lined up the sheet and the film's middle by the potentials at their atoms. The insulator's edges are medians over 6 cells of the glass alone, which PET-MAD quenched and r²SCAN relaxed. They are from PBE0 with 1/ε∞ of exact exchange, in one snapshot of PET-MAD's zero-point and 300 K vibrations. The sheet is cut from the 2H crystal, as r²SCAN+rVV10 relaxes that. Its edges are the free sheet's in HSE06, each moved as spin–orbit coupling moves r²SCAN's. The code is our DFT code, but for the crystal, the spin–orbit shifts and the glass's ε∞, which are VASP's.", "check_against_measurements": {"summary": "This method failed its check, against 20 barriers for holes by photoemission on MoS₂ and WS₂ of one or more layers. A change of insulator was 1.31 eV off (root mean square), where 0.5 was allowed and predicting no change gives 1.28. The values were 1.0 eV off, and the worst, one each of TiO₂ and ZnO, 2.5 eV. Three changes of channel on silica were 0.95 eV off, against 0.57. Six conduction edges by internal photoemission were from 0.4 eV too low to 1.4 eV too high. These figures are from before hydrogen was tethered to the anions in the melt. The channel's gap, which the barrier for electrons subtracts, is unchecked, as are the density, the permittivity and the bonds.", "properties": {}}, "caveats": ["The barriers rest on the dipoles of the film's faces, which the potential and the assumed amount of hydrogen set, and the standard errors leave that out. The potential feels no long-range field, and nothing keeps a film unpolarised. So a stack's barriers are for the film's middle, between faces whose own can differ by 2 eV. An insulator that is grown on a sheet may meet it quite differently, and its screening of the sheet's gap isn't included.", "A stack has a gap if r²SCAN gives it over 0.3 eV at its one k-point. The others are averaged in, and the mean is unsound if they are the majority.", "By our own rule, a cell is partly crystallised if its cations' strongest Bragg peak is over half a perfect crystal's. Glassy ones have 0.15 to 0.4 of it, and some lie between.", "The hybrid's gaps of these glasses can miss those of real films by about 2 eV either way. Silica's is 9.9 eV against a measured 8.9 (Afanas'ev and Stesmans, 2000).", "The quick quench leaves defects in some films, such as molecules of water, or silicon with under four anions."], "this_stack": {"electron_barrier_ev": 0.825, "hole_barrier_ev": 3.377, "r2scan_gap_at_one_k_point_ev": 2.217}, "mean_of_all_stacks": {"electron_barrier_ev": 0.788, "hole_barrier_ev": 3.415, "percent_with_a_gap": 100.0}, "partly_crystallised": false, "strongest_bragg_peak_of_the_cations": 0.241, "closest_pair_across_without_hydrogen": {"atoms": "Se–O", "angstrom": 3.17}, "hydrogens_on_no_anion": 0, "oxygens_with_two_or_more_hydrogens": 2, "quench_ps": 14.7, "structure_from_learned_potential": {"lattice_angstrom": [[11.424, 0.0, 0.0], [-5.712, 9.894, 0.0], [0.0, 0.0, 25.297]], "sites_fractional": [["W", 0.1647, 0.6618, 0.0573], ["Se", 0.8309, 0.3284, 0.9918], ["Se", 0.8309, 0.3295, 0.1234], ["W", 0.3328, 0.9959, 0.0585], ["Se", 0.9974, 0.6622, 0.9917], ["Se", 0.9977, 0.6605, 0.1227], ["W", 0.1644, 0.1643, 0.0587], ["Se", 0.8311, 0.8294, 0.9924], ["Se", 0.8286, 0.8289, 0.1221], ["W", 0.3308, 0.4963, 0.0576], ["Se", 0.9982, 0.1627, 0.9926], ["Se", 0.9969, 0.1632, 0.124], ["W", 0.4971, 0.8291, 0.0576], ["Se", 0.1643, 0.4952, 0.9914], ["Se", 0.1644, 0.496, 0.1235], ["W", 0.4974, 0.3291, 0.0578], ["Se", 0.1641, 0.9954, 0.9947], ["Se", 0.1636, 0.9951, 0.1237], ["W", 0.6622, 0.6613, 0.0572], ["Se", 0.3307, 0.3291, 0.9923], ["Se", 0.3317, 0.3305, 0.1238], ["W", 0.8306, 0.9975, 0.0578], ["Se", 0.4972, 0.6631, 0.9915], ["Se", 0.4973, 0.6625, 0.1234], ["W", 0.6638, 0.1626, 0.0579], ["Se", 0.3314, 0.8298, 0.9918], ["Se", 0.3305, 0.828, 0.1238], ["W", 0.8306, 0.4952, 0.0572], ["Se", 0.4973, 0.1623, 0.992], ["Se", 0.498, 0.1634, 0.124], ["W", 0.9963, 0.8269, 0.0581], ["Se", 0.6635, 0.4952, 0.9916], ["Se", 0.6644, 0.4962, 0.123], ["W", 0.9979, 0.3294, 0.0578], ["Se", 0.6642, 0.9965, 0.992], ["Se", 0.6636, 0.9962, 0.1236], ["O", 0.8532, 0.0103, 0.3473], ["O", 0.8998, 0.8579, 0.5271], ["O", 0.3376, 0.2154, 0.7934], ["Ta", 0.1565, 0.8644, 0.6655], ["O", 0.9563, 0.8202, 0.7009], ["Ta", 0.6561, 0.7696, 0.8294], ["O", 0.1152, 0.0045, 0.6231], ["O", 0.5683, 0.9751, 0.4524], ["O", 0.8154, 0.7725, 0.3333], ["Mg", 0.8229, 0.0817, 0.8418], ["O", 0.7462, 0.7415, 0.6071], ["O", 0.7597, 0.9307, 0.778], ["O", 0.2274, 0.1719, 0.4002], ["O", 0.4686, 0.2301, 0.677], ["O", 0.6137, 0.9949, 0.6234], ["O", 0.0739, 0.4384, 0.7048], ["Ta", 0.178, 0.7809, 0.3661], ["O", 0.8221, 0.7541, 0.4368], ["Ta", 0.488, 0.8338, 0.5042], ["Ta", 0.9712, 0.7785, 0.4823], ["Mg", 0.3204, 0.7844, 0.6], ["Ta", 0.8358, 0.6845, 0.6496], ["Mg", 0.4413, 0.4141, 0.553], ["O", 0.8195, 0.2022, 0.2808], ["Ta", 0.7906, 0.1837, 0.6036], ["O", 0.7894, 0.4012, 0.7514], ["O", 0.2975, 0.7997, 0.6782], ["Ta", 0.0183, 0.2414, 0.7048], ["O", 0.5498, 0.6041, 0.8657], ["O", 0.8963, 0.2025, 0.7664], ["Ta", 0.7327, 0.4199, 0.4825], ["Ta", 0.8721, 0.0082, 0.525], ["O", 0.5977, 0.7671, 0.6776], ["O", 0.6723, 0.4604, 0.4245], ["O", 0.0309, 0.2534, 0.6203], ["Mg", 0.5703, 0.3905, 0.3564], ["O", 0.3859, 0.1182, 0.4749], ["O", 0.1132, 0.4281, 0.4955], ["O", 0.9931, 0.6486, 0.3253], ["O", 0.8153, 0.1483, 0.5276], ["O", 0.524, 0.0766, 0.2772], ["Ta", 0.7692, 0.8518, 0.3942], ["O", 0.9471, 0.0502, 0.7032], ["O", 0.2057, 0.2388, 0.6747], ["Mg", 0.5, 0.0705, 0.6571], ["O", 0.4224, 0.4077, 0.7336], ["O", 0.6647, 0.8626, 0.5278], ["O", 0.0478, 0.0133, 0.8], ["O", 0.935, 0.765, 0.2269], ["O", 0.5292, 0.6269, 0.7698], ["O", 0.2421, 0.4498, 0.3999], ["Mg", 0.6101, 0.3674, 0.6198], ["O", 0.0587, 0.1327, 0.534], ["Ta", 0.325, 0.2038, 0.7183], ["O", 0.11, 0.2474, 0.313], ["O", 0.6517, 0.227, 0.4718], ["O", 0.3281, 0.9374, 0.3994], ["O", 0.3743, 0.6877, 0.4631], ["Ta", 0.1145, 0.4208, 0.568], ["O", 0.2731, 0.6643, 0.7817], ["O", 0.1421, 0.2751, 0.765], ["O", 0.9047, 0.5996, 0.509], ["O", 0.8426, 0.2404, 0.6771], ["O", 0.9813, 0.2339, 0.415], ["O", 0.7255, 0.3956, 0.3116], ["O", 0.4558, 0.5008, 0.4841], ["Mg", 0.7944, 0.1729, 0.452], ["O", 0.8129, 0.5086, 0.6338], ["Ta", 0.6779, 0.2051, 0.3163], ["O", 0.8029, 0.7389, 0.7994], ["O", 0.6247, 0.4135, 0.5396], ["O", 0.6516, 0.2213, 0.6061], ["Ta", 0.2774, 0.3024, 0.3515], ["O", 0.1427, 0.9107, 0.5046], ["Ta", 0.9651, 0.7822, 0.2999], ["Ta", 0.7325, 0.2128, 0.7625], ["O", 0.0616, 0.6623, 0.703], ["Ta", 0.5011, 0.5713, 0.6894], ["O", 0.4621, 0.7446, 0.579], ["Ta", 0.4612, 0.4566, 0.8124], ["Ta", 0.9391, 0.2029, 0.3404], ["O", 0.2324, 0.1006, 0.879], ["O", 0.1604, 0.5969, 0.5879], ["Ta", 0.4971, 0.0921, 0.4313], ["Ta", 0.0554, 0.4368, 0.4204], ["O", 0.3802, 0.8947, 0.5312], ["Mg", 0.9119, 0.4581, 0.6903], ["O", 0.3326, 0.2097, 0.5708], ["Ta", 0.1667, 0.1746, 0.5986], ["O", 0.3893, 0.2778, 0.3088], ["O", 0.7316, 0.1505, 0.376], ["O", 0.8909, 0.4006, 0.4517], ["O", 0.7351, 0.8995, 0.8796], ["O", 0.4993, 0.8175, 0.8228], ["O", 0.4586, 0.4716, 0.3707], ["Ta", 0.2168, 0.6277, 0.7152], ["Mg", 0.7506, 0.5452, 0.773], ["O", 0.2601, 0.3903, 0.5765], ["O", 0.2265, 0.0066, 0.7167], ["Mg", 0.9683, 0.5705, 0.5796], ["O", 0.9201, 0.376, 0.5798], ["Ta", 0.425, 0.5676, 0.4259], ["Ta", 0.9082, 0.9131, 0.7558], ["O", 0.1382, 0.9114, 0.3163], ["O", 0.5369, 0.2015, 0.3705], ["O", 0.7047, 0.6013, 0.7045], ["O", 0.5827, 0.7425, 0.3998], ["O", 0.6002, 0.4264, 0.818], ["O", 0.5828, 0.0928, 0.7265], ["O", 0.0157, 0.7468, 0.6127], ["O", 0.827, 0.9882, 0.45], ["Ta", 0.6415, 0.8461, 0.6104], ["Mg", 0.3109, 0.0286, 0.546], ["O", 0.3016, 0.3735, 0.8569], ["Ta", 0.1567, 0.2066, 0.8304], ["O", 0.1416, 0.6321, 0.4086], ["O", 0.5137, 0.4831, 0.6287], ["O", 0.0107, 0.1806, 0.8675], ["O", 0.9852, 0.3947, 0.3495], ["O", 0.3388, 0.5757, 0.6819], ["O", 0.8271, 0.0082, 0.6012], ["O", 0.6958, 0.1495, 0.8304], ["O", 0.3094, 0.9575, 0.6176], ["O", 0.0631, 0.8281, 0.4125], ["Mg", 0.211, 0.0161, 0.4359], ["O", 0.2927, 0.7727, 0.3139], ["H", 0.4411, 0.0785, 0.2832], ["H", 0.8912, 0.7889, 0.1995], ["H", 0.8208, 0.4634, 0.3165], ["H", 0.3692, 0.839, 0.2942], ["H", 0.2147, 0.063, 0.9147], ["H", 0.4059, 0.7544, 0.8052], ["H", 0.3173, 0.1148, 0.8649], ["H", 0.5263, 0.9113, 0.8164]]}, "structure_after_r2scan": {"lattice_angstrom": [[11.424, 0.0, 0.0], [-5.712, 9.894, 0.0], [0.0, 0.0, 25.297]], "sites_fractional": [["W", 0.1026, 0.6031, 0.0557], ["Se", 0.7693, 0.2692, 0.9896], ["Se", 0.7689, 0.2701, 0.1219], ["W", 0.2702, 0.9369, 0.0558], ["Se", 0.9357, 0.6029, 0.9895], ["Se", 0.9354, 0.6015, 0.1214], ["W", 0.1023, 0.1044, 0.0561], ["Se", 0.7685, 0.7696, 0.9901], ["Se", 0.7683, 0.7692, 0.1214], ["W", 0.2692, 0.4375, 0.0563], ["Se", 0.9351, 0.103, 0.99], ["Se", 0.936, 0.1038, 0.1224], ["W", 0.4364, 0.7702, 0.0561], ["Se", 0.1027, 0.4363, 0.9898], ["Se", 0.1021, 0.4369, 0.1221], ["W", 0.4356, 0.27, 0.0559], ["Se", 0.1017, 0.9362, 0.9906], ["Se", 0.1032, 0.9371, 0.1214], ["W", 0.6014, 0.6023, 0.0558], ["Se", 0.2691, 0.2719, 0.9905], ["Se", 0.2692, 0.2703, 0.1222], ["W", 0.7693, 0.9374, 0.0561], ["Se", 0.4354, 0.6032, 0.9898], ["Se", 0.4359, 0.6036, 0.1222], ["W", 0.6025, 0.1032, 0.0559], ["Se", 0.2699, 0.77, 0.9898], ["Se", 0.2691, 0.77, 0.1219], ["W", 0.7688, 0.4362, 0.0554], ["Se", 0.4365, 0.1037, 0.9897], ["Se", 0.4359, 0.1034, 0.122], ["W", 0.9354, 0.7686, 0.0559], ["Se", 0.6017, 0.4364, 0.9894], ["Se", 0.6026, 0.4361, 0.1218], ["W", 0.9359, 0.2699, 0.056], ["Se", 0.603, 0.9367, 0.9898], ["Se", 0.6026, 0.9372, 0.1222], ["O", 0.8714, 0.0285, 0.3478], ["O", 0.9178, 0.8763, 0.5269], ["O", 0.3562, 0.229, 0.7952], ["Ta", 0.1736, 0.8808, 0.6655], ["O", 0.9737, 0.8357, 0.7011], ["Ta", 0.6761, 0.7858, 0.8306], ["O", 0.1322, 0.0215, 0.6237], ["O", 0.586, 0.9922, 0.4517], ["O", 0.8296, 0.7876, 0.3333], ["Mg", 0.8425, 0.0998, 0.8429], ["O", 0.7629, 0.7584, 0.6065], ["O", 0.7795, 0.9472, 0.778], ["O", 0.2421, 0.1901, 0.4015], ["O", 0.4832, 0.2446, 0.6779], ["O", 0.6304, 0.0113, 0.6236], ["O", 0.0932, 0.4552, 0.705], ["Ta", 0.1904, 0.7964, 0.3659], ["O", 0.8417, 0.7746, 0.4369], ["Ta", 0.5068, 0.8513, 0.504], ["Ta", 0.9894, 0.7958, 0.4829], ["Mg", 0.3396, 0.8029, 0.6], ["Ta", 0.8525, 0.7021, 0.6497], ["Mg", 0.4582, 0.4322, 0.5542], ["O", 0.8382, 0.2216, 0.2813], ["Ta", 0.8087, 0.1992, 0.6046], ["O", 0.8096, 0.4185, 0.7509], ["O", 0.3157, 0.8171, 0.678], ["Ta", 0.0381, 0.2576, 0.7062], ["O", 0.5721, 0.6207, 0.8668], ["O", 0.9176, 0.2204, 0.7673], ["Ta", 0.7481, 0.4358, 0.483], ["Ta", 0.8902, 0.0268, 0.525], ["O", 0.6171, 0.7846, 0.6782], ["O", 0.6889, 0.478, 0.4252], ["O", 0.0474, 0.2687, 0.6211], ["Mg", 0.5853, 0.406, 0.3571], ["O", 0.4029, 0.1367, 0.4748], ["O", 0.1295, 0.4457, 0.4968], ["O", 0.004, 0.6609, 0.3272], ["O", 0.8327, 0.1671, 0.5283], ["O", 0.542, 0.0926, 0.2771], ["Ta", 0.7864, 0.8695, 0.3942], ["O", 0.9674, 0.0671, 0.7037], ["O", 0.224, 0.256, 0.6754], ["Mg", 0.5178, 0.0879, 0.6576], ["O", 0.4413, 0.4236, 0.7349], ["O", 0.6832, 0.8822, 0.5284], ["O", 0.0673, 0.0298, 0.8009], ["O", 0.946, 0.7673, 0.2258], ["O", 0.5481, 0.6428, 0.7712], ["O", 0.2572, 0.4679, 0.4004], ["Mg", 0.6274, 0.3839, 0.6209], ["O", 0.0766, 0.1512, 0.5343], ["Ta", 0.3417, 0.2201, 0.7202], ["O", 0.1263, 0.267, 0.3136], ["O", 0.6672, 0.2433, 0.472], ["O", 0.3426, 0.9541, 0.3994], ["O", 0.3893, 0.7052, 0.4636], ["Ta", 0.1322, 0.4391, 0.5693], ["O", 0.2902, 0.6828, 0.7819], ["O", 0.1627, 0.2885, 0.7657], ["O", 0.9198, 0.6168, 0.51], ["O", 0.8599, 0.2543, 0.6784], ["O", 0.9966, 0.2519, 0.4159], ["O", 0.7417, 0.4137, 0.3124], ["O", 0.4724, 0.5199, 0.4856], ["Mg", 0.8099, 0.1899, 0.4522], ["O", 0.8301, 0.5264, 0.6343], ["Ta", 0.6947, 0.2236, 0.3157], ["O", 0.8237, 0.7563, 0.8006], ["O", 0.6407, 0.4293, 0.5404], ["O", 0.67, 0.2381, 0.6073], ["Ta", 0.2924, 0.3205, 0.3526], ["O", 0.1612, 0.9268, 0.5053], ["Ta", 0.9754, 0.792, 0.2986], ["Ta", 0.7521, 0.2296, 0.7618], ["O", 0.0798, 0.68, 0.7022], ["Ta", 0.5204, 0.5885, 0.6912], ["O", 0.4794, 0.7599, 0.579], ["Ta", 0.4828, 0.4722, 0.8138], ["Ta", 0.9552, 0.2213, 0.3408], ["O", 0.2413, 0.1116, 0.8844], ["O", 0.1787, 0.6163, 0.5886], ["Ta", 0.512, 0.1073, 0.4312], ["Ta", 0.071, 0.4545, 0.4214], ["O", 0.4027, 0.9159, 0.5317], ["Mg", 0.9308, 0.474, 0.6895], ["O", 0.3496, 0.227, 0.5715], ["Ta", 0.1837, 0.1918, 0.5994], ["O", 0.405, 0.2957, 0.3104], ["O", 0.751, 0.1716, 0.3757], ["O", 0.9068, 0.4185, 0.4533], ["O", 0.7561, 0.9179, 0.8796], ["O", 0.5196, 0.8353, 0.8237], ["O", 0.4743, 0.4877, 0.3725], ["Ta", 0.2356, 0.6454, 0.7155], ["Mg", 0.7734, 0.5642, 0.7739], ["O", 0.2771, 0.4079, 0.5783], ["O", 0.2417, 0.0222, 0.717], ["Mg", 0.9855, 0.5886, 0.58], ["O", 0.9386, 0.3941, 0.5823], ["Ta", 0.4409, 0.5849, 0.427], ["Ta", 0.9274, 0.9299, 0.7564], ["O", 0.1498, 0.9205, 0.315], ["O", 0.5532, 0.2176, 0.3706], ["O", 0.7235, 0.6206, 0.7055], ["O", 0.5997, 0.7594, 0.4011], ["O", 0.6222, 0.4429, 0.818], ["O", 0.6016, 0.1094, 0.7264], ["O", 0.0324, 0.7652, 0.6124], ["O", 0.8447, 0.0063, 0.4505], ["Ta", 0.6576, 0.8621, 0.6109], ["Mg", 0.3295, 0.0474, 0.5461], ["O", 0.3219, 0.3894, 0.8582], ["Ta", 0.1763, 0.2236, 0.8326], ["O", 0.1531, 0.6495, 0.4105], ["O", 0.5321, 0.4995, 0.6304], ["O", 0.0302, 0.1995, 0.8684], ["O", 0.0029, 0.4141, 0.3505], ["O", 0.3587, 0.5934, 0.6828], ["O", 0.844, 0.0256, 0.6016], ["O", 0.7145, 0.1655, 0.8295], ["O", 0.3268, 0.9747, 0.6177], ["O", 0.0799, 0.848, 0.4127], ["Mg", 0.2283, 0.034, 0.436], ["O", 0.3072, 0.7844, 0.3161], ["H", 0.4599, 0.0976, 0.28], ["H", 0.8775, 0.7557, 0.2004], ["H", 0.8372, 0.4822, 0.3178], ["H", 0.3781, 0.8459, 0.2929], ["H", 0.1779, 0.0275, 0.902], ["H", 0.4276, 0.7742, 0.806], ["H", 0.3078, 0.1001, 0.8647], ["H", 0.5454, 0.9297, 0.8197]]}, "definitions": "The barrier for holes is the channel's valence edge less the insulator's, and that for electrons is the insulator's conduction edge less the channel's. By our own rule, the glass's valence edge passes over one filled level for every 20 anions, which in oxides usually puts it 0.2 to 0.7 eV under the highest, and with nitrogen can put it further. Its conduction edge passes over up to as many empty levels that are spread over fewer than ten atoms.", "run_times": ["r²SCAN and HSE06 on the channel in our DFT code, 2 runs (3 to 12 atoms): 24 to 45 s each on 16 vCPUs (AMD EPYC, Intel Xeon).", "melt, quench and vibrations of the glass with PET-MAD, 6 runs (104 atoms): 2,149 to 2,491 s each on 4 vCPUs (AMD EPYC).", "r²SCAN relaxation of the glass in our DFT code, 6 runs (104 atoms): 191 to 600 s each on 16 vCPUs (AMD EPYC, Intel Xeon).", "levels of the glass in our DFT code, once with HSE06 and twice with dielectric-dependent PBE0, 6 runs (104 atoms): 211 to 455 s each on 16 vCPUs (AMD EPYC, Intel Xeon).", "melt and quench of the film with PET-MAD, 16 runs (134 atoms): 938 to 2,247 s each on 4 vCPUs (AMD EPYC, Intel Xeon).", "relaxation of the sheet on the film with PET-MAD and D3, 16 runs (170 atoms): 313 to 1,190 s each on 4 vCPUs (AMD EPYC, Intel Xeon).", "r²SCAN+rVV10 relaxation of the stack in our DFT code, 16 runs (170 atoms): 83 to 154 s each on 16 vCPUs (AMD EPYC)."]}